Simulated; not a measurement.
{"formula": "Ta5VSn2", "space_group": "P-4m2", "property": "orbital make-up of the electronic states", "method": {"name": "r²SCAN, with Löwdin's projections of the states", "program": "our DFT code", "known_error": "In our tests on 61 crystals, our DFT code and VASP agreed within 0.05 eV on a centre and 1 point on a share nine times in ten, but another choice of orbitals often changes a share by 10 to 60% of itself, and typically moves a centre by 0.1 eV, or by 0.3 for an early metal's d and 0.7 for a metal's p."}, "notes": ["Our DFT code projects the states on free atoms' orbitals, made orthogonal by Löwdin's method, and our own script averages over energy, so counts and shares are approximate.", "A shell's centre is the mean energy of the middle 80% of its filled states, over all its element's atoms, and its marks are the means around their 10% and 90% points. Its count includes its share of the bonds, so a formally empty shell has one too.", "Energies are from the Fermi level, and states are counted down to −17 eV. A shell may have gaps between its marks, so its centre is a mean and needn't be a level. Weight in a distant band can pull a mark far out, and the centre too.", "Densities of states are of both spins, and are converged to about 5%, except beside narrow peaks and in dips. Those at the Fermi level are averaged over about 0.1 eV, so beside a steep edge they take in its tail.", "The rest of the states lies in shells that aren't named, such as most elements' outer s, or in no orbital, as between the atoms. Most metals' empty p shells aren't projected on, so their neighbours' counts and shares take in part of that weight.", "These states are calculated without spin–orbit coupling, which would split Sn 5p and Ta 5d.", "The remaining notes are on the crystal's structure and ground state.", "r²SCAN puts grey tin, the reference for Sn, about 0.1 eV per atom too far below white tin, the metal (against the real difference in Mehl et al., arXiv:2010.07168). So a metal's formation energy can be about 0.1 eV too high for each Sn atom, as our fit to measured intermetallics also finds, with a wide scatter. That changes its energy above the hull only where elemental Sn is a competing phase.", "r²SCAN can give a metal moments that are too large, or that the real one lacks, and can choose the wrong order."], "values": {"filled_shells": {"Ta 5d": {"electrons_per_atom": 4.1, "centre_eV": -1.99, "lower_mark_eV": -4.7, "upper_mark_eV": -0.4}, "V 3d": {"electrons_per_atom": 3.9, "centre_eV": -1.42, "lower_mark_eV": -3.3, "upper_mark_eV": -0.3}, "Sn 5s": {"electrons_per_atom": 1.2, "centre_eV": -8.66, "lower_mark_eV": -9.7, "upper_mark_eV": -5.3}, "Sn 5p": {"electrons_per_atom": 3.0, "centre_eV": -3.62, "lower_mark_eV": -5.7, "upper_mark_eV": -1.2}}, "states_at_the_fermi_level_per_eV_per_atom": 0.89, "mean_states_per_eV_per_atom_in_ranges_from_the_fermi_level": {"−1.5 to 0 eV": 0.99, "−0.3 to 0 eV": 1.02, "0 to 0.3 eV": 0.77, "0 to 1.5 eV": 0.52}, "shares_at_the_fermi_level_percent": {"Ta 5d": 67, "V 3d": 20, "Sn 5p": 4, "the rest": 8}, "states_at_the_fermi_level_per_eV_per_atom_of_its_element": {"Ta 5d": 0.96, "V 3d": 1.46, "Sn 5s": 0.014, "Sn 5p": 0.15}}, "structure": {"cell": {"a": 5.26, "c": 5.24}, "sites": [["Ta", "1a", 0, 0, 0], ["Ta", "4k", 0.2501, 0.5, 0.2414], ["V", "1d", 0, 0, 0.5], ["Sn", "2g", 0, 0.5, 0.7409]], "relaxed_in": "r²SCAN", "starting_structure": "a calculated one from the Open Quantum Materials Database"}, "ground_state": {"method": "r²SCAN", "program": "our DFT code", "energy_above_hull_meV_per_atom": 28, "magnetic_order": "antiferromagnetic"}, "notes_on_the_results": {"notes": ["Within 1.5 eV of the Fermi level the density of states, per eV and atom and averaged over about 0.1 eV, is highest (1.28) at −0.75 eV. It stays above half of that from −1.03 to +0.23 eV. Within 1.5 eV of the Fermi level it is lowest (0.32) at +0.50 eV."]}, "run_times": {"this_property": ["Our DFT code, r²SCAN single point with density of states (16 atoms, 175 k-points, 1,053-point k-mesh for the density of states, spin-polarised): 85 s on 16 vCPUs (AMD EPYC)."]}}